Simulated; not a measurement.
{"formula": "SrZn2As2", "space_group": "P-3m1", "property": "point defect", "of": {"defect": "Sr on Zn's site"}, "method": {"name": "r²SCAN supercell at one k-point, searched from several starting structures in PBEsol, corrected for its size, and set against HSE06's band edges", "program": "VASP 6.6.1, with our DFT code for the band edges and the permittivity, and pydefect 0.10.1 for the correction", "known_error": "This sort of defect wasn't checked systematically, but donors' levels deeper than 0.1 eV were 0.4 eV from measured ones on average, and anion vacancies' 0.6 eV; formation energies were 0.5 eV off for Schottky and Frenkel pairs, nearly all in halides, and a like calculation of neutral oxygen vacancies was 0.8 eV off."}, "notes": ["Charges from +2 to −2 were calculated, in a supercell of 50 atoms whose images lie 10.3 Å apart. There, at one mean-value k-point, away from Γ, VASP relaxed 15 defect structures with PBEsol, and then, with r²SCAN, the best at each charge that the defect held. A relaxation stops, often at its first step in the second functional, once it is predicted to gain under 4 meV more in the first or 8 meV in the second, and that gain is counted. One that runs out of steps may have up to 50 meV left. The size correction (after Kumagai and Oba) uses a static permittivity of 17 to 20 by axis.", "An electron that might trap itself beside it wasn't sought. Only the nearest neighbours are listed, so longer bonds may be left out."], "caution": "The crystal's structure or ground state is in some doubt; see the notes after the results.", "values": {"host_band_gap_eV": 1.14, "stable_charges": [0], "transition_levels": [], "formation_energy_with_fermi_level_at_valence_band_top_eV": {"0": 1.78}, "formation_energy_with_fermi_level_in_mid_gap_eV": 1.78, "growth_for_these_energies": {"favours_the_defect": "most", "chemical_potentials_from_elements_at_0_K_eV": {"Sr": -1.79, "Zn": -0.1}, "in_equilibrium_with": ["solid Sr₂ZnAs₂ (structure by analogy)"]}, "opposite_growth": {"chemical_potentials_from_elements_at_0_K_eV": {"Sr": -2.98, "Zn": 0.0}, "in_equilibrium_with": ["solid Zn₃As₂ from the Materials Project"], "adds_to_formation_energy_eV": 1.28}}, "structure": {"cell": {"a": 4.214, "c": 7.271}, "sites": [["Sr", "1a", 0, 0, 0], ["Zn", "2d", "1/3", "2/3", 0.3713], ["As", "2d", "1/3", "2/3", 0.7278]], "relaxed_in": "r²SCAN", "starting_structure": "a calculated one from the Materials Project"}, "ground_state": {"method": "r²SCAN", "program": "our DFT code", "energy_above_hull_meV_per_atom": 0, "magnetic_order": "none"}, "notes_on_the_results": {"notes": ["Aligned by the mean electrostatic potential, HSE06's valence-band top lies 0.19 eV below r²SCAN's, and its conduction-band bottom 0.24 eV above r²SCAN's, whose gap is 0.71 eV with the supercell's settings. Unless it is said below, a deep level stays put while those edges move, so its depth changes by that edge's shift.", "The defect is neutral at every Fermi level, with no level in the gap.", "At a charge of 0, it has 4 As at 2.80 to 2.83 Å and 3 Zn at 3.16 to 3.20 Å, where Zn had 4 As at 2.54 to 2.59 Å and 3 Zn at 3.07 Å.", "The remaining notes are on the crystal's structure and ground state.", "Learned potentials relaxed some other structures of this formula and put them higher, and DFT didn't calculate them, so one may still be lower.", "At its size, the gap in r²SCAN is typically 20 to 40% too narrow, by our tests, and can be under half the real one."]}, "run_times": {"this_property": ["Our DFT code, r²SCAN single point (5 atoms, 144 k-points): 5 s on 4 vCPUs (Intel Xeon 6975P-C).", "Our DFT code, HSE06 single point with band energies (5 atoms, 196 k-points, bands at 2 k-points): 94 s on 16 vCPUs (AMD EPYC 7R43).", "Our DFT code, r²SCAN single point with band energies (5 atoms, 196 k-points, bands at 4 k-points): 3 s on 4 vCPUs (Intel Xeon 6975P-C).", "Our DFT code, r²SCAN DFPT Γ-point phonons, permittivity and Born charges with their ground state (5 atoms, 375 k-points, further k-points of its own for the field's response): 43 s on 16 vCPUs (AMD EPYC).", "pydefect, finite-size charge corrections, 12 runs: 2 to 5 s each on 4 vCPUs, summing to 47 s.", "Its runs, timed or not, include those on the perfect crystal, and any on an element, but not those behind its hull of competing phases."]}}